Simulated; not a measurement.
{"formula": "Sc2WAl3", "space_group": "P6_3/mmc", "property": "optical response and colour of a metal", "method": {"name": "r²SCAN", "program": "dft", "known_error": "In our tests on 21 metals, its reflectance near 633 nm missed the measured one by 4 percentage points in the median, but by 19 to 28 in copper, TiN and AuAl₂, and in an earlier test by 38 in VN."}, "notes": ["The spectrum is that of independent particles, without local fields or spin–orbit coupling. The free electrons' damping isn't calculated, but taken as 0.1 eV. The transitions between bands are smeared by 0.1 eV, and their lifetimes, which would smooth peaks and dips, are left out.", "A reflectance is a flat surface's at normal incidence, and the colour is that of its mirror reflection in daylight. They and ε are means over polarisations. The film is free-standing and has that mean ε, and the sunlight is AM1.5G. The sphere is far smaller than the wavelength, and a value for a range is a mean over photon energy.", "The lowest plasmon is taken as the first energy at which ε₁ rises through zero with an ε₂ under 2, or under 5 if that zero is sharp. The strongest peak of energy loss can lie far higher. Over 8 eV ε₁ often grazes zero, so the plasmon can be many eV wide, and another zero could have counted. Its energy hasn't been tested against measurement."], "structure": {"cell": {"a": 5.337, "c": 8.841}, "sites": [["Sc", "4f", "1/3", "2/3", 0.0424], ["W", "2a", 0, 0, 0], ["Al", "6h", 0.8352, 0.6704, 0.25]], "relaxed_in": "r²SCAN", "starting_structure": "a calculated one from the Alexandria database"}, "values": {"unscreened_plasma_energy_of_free_electrons_eV": 2.98, "least_unscreened_plasma_energy_over_polarisations_eV": 2.5, "polarisation_of_plasmon_and_onset": "along c", "lowest_plasmon_eV": 16.11, "interband_onset_eV": null, "reflectance_percent": {"450 nm": 56, "550 nm": 53, "633 nm": 54, "650 nm": 54}, "permittivity_at_633_nm": {"ε1": 2.8, "ε2": 24}, "interband_ε2": {"0.5 eV": 50, "0.75 eV": 45, "1 eV": 34, "1.25 eV": 24, "1.5 eV": 23, "2 eV": 23, "3 eV": 14, "5 eV": 8.8}, "colour_CIELAB": {"L*": 78, "a*": 1, "b*": -2, "C*": 2}, "sunlight_absorbed_by_an_opaque_piece_percent": 44, "daylight_through_a_10_nm_film_percent": 21, "width_of_hyperbolic_range_eV": 0.0, "absorption_of_a_small_sphere_in_water_um2_per_um3": {"400 to 700 nm": 13, "700 to 1350 nm": 5.1}, "mean_interband_ε2_from_800_to_2500_nm": 36}, "ground_state": {"method": "r²SCAN", "program": "dft", "energy_above_hull_meV_per_atom": 79, "magnetic_order": "none"}, "notes_on_the_results": {"notes": ["The free electrons' plasma energy is 2.98 eV (2.5 across c and 3.8 along c). The plasmon is given for light polarised along c, where the crystal conducts best. That polarisation's ε₁ first rises through zero at 0.83 eV, but with an ε₂ of 35 that is too damped to count as a plasmon. The lowest zero that is sharp, or has little loss, is the plasmon at 16.11 eV.", "Up to 8 eV, the mean ε₂ of the transitions between bands has local peaks of 57 at 0.6 eV and 9.7 at 4.8 eV. For light polarised along c, the ε₂ of the transitions between bands is already over 1 at 0.3 eV, the lowest energy that is looked at, so no onset is given. A clear window, in which it stays under 1 just above the plasmon, is looked for only where the plasmon lies under 5 eV.", "At 633 nm, by axis, ε is 5.2 + 20i across c and −2.0 + 31i along c. Depending on the polarisation, it reflects 50% across c and 62% along c, a contrast of 12 points.", "Between 0.5 and 5 eV, a small sphere of it in water absorbs with its most prominent peak at 4.04 eV, where its cross-section for each volume is 54 μm² per μm³ and ε is −1.5 + 6.8i for the polarisation that absorbs most. The sphere's plasmon needs ε₁ near −3.5 and a small ε₂.", "From 1.92 eV to 2.57 eV, ε₁ is negative for one polarisation and positive for another, and that is the widest of several such stretches. But to count as hyperbolic it has to be larger in size than ε₂ in both, and no such range is 0.05 eV wide. Within that stretch it comes nearest at 2.32 eV, where ε is 5.2 + 20i across c and −5.7 + 21i along c."]}, "run_times": {"this_property": ["r²SCAN single point with independent-particle optics (12 atoms, 320 k-points, 140 bands, k·p interpolation between the k-points): 60 s on 4 vCPUs (AMD EPYC)."]}}